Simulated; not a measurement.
{"formula": "CuHgF3", "space_group": "P-1", "property": "relaxed structure and formation energy", "method": {"name": "r²SCAN", "program": "dft", "known_error": "On oxides and halides in our tests, it missed measured formation enthalpies by 0.07 eV per atom and volumes by 1% on average. Its competing phases and elements may have used any of our builds. Put on one zero, their energies agreed within 0.13 meV per atom in nine of ten, but about one magnetic run in fifty ended in another state."}, "notes": ["The values with spin–orbit coupling rest on a further run, with no atom moved and the spins started along c. All the others leave it out.", "The hull is built from a list of measured and predicted phases of these elements, in the same method. Most of those were relaxed by a learned potential and then loosely by DFT, which in a few left the potential's cell as it was.", "In our tests the cohesive energies of 22 transition metals missed by 0.4 eV per atom on average, and a compound carries its elements' errors in proportion.", "A label such as Cu1 counts that element's sites, in the structure's order.", "The formation energy is relative to fcc Cu, solid Hg and F₂ molecules.", "Our list of phases has no other structure of this formula, so none was compared.", "Its gap is called direct or indirect in the zone of the magnetic cell, which is twice as large as the crystal's primitive cell and folds its bands.", "r²SCAN can choose the wrong magnetic order, or give one to a crystal that really has none."], "caution": "Some of these results are doubtful; see the notes after them.", "structure": {"cell": {"a": 4.887, "b": 5.496, "c": 6.191, "alpha": 81.7, "beta": 78.92, "gamma": 76.82}, "sites": [["Cu", "1a", 0, 0, 0], ["Cu", "1b", 0, 0, 0.5], ["Hg", "2i", 0.4966, 0.4301, 0.3141], ["F", "2i", 0.1591, 0.1958, 0.2586], ["F", "2i", 0.1763, 0.1089, 0.7055], ["F", "2i", 0.3023, 0.7171, 0.0128]], "relaxed_in": "r²SCAN", "before_relaxation": {"source": "a calculated one from the Alexandria database", "space_group": "P-1", "cell": {"a": 4.98, "b": 5.671, "c": 6.283, "alpha": 82.12, "beta": 78.3, "gamma": 76.82}, "sites": [["Cu", "1a", 0, 0, 0], ["Cu", "1b", 0, 0, 0.5], ["Hg", "2i", 0.4881, 0.4303, 0.3149], ["F", "2i", 0.1531, 0.2009, 0.2637], ["F", "2i", 0.1789, 0.1012, 0.7059], ["F", "2i", 0.2993, 0.7195, 0.0147]]}}, "values": {"formation_energy_eV_per_atom": -1.591, "energy_above_hull_meV_per_atom": 51, "cohesive_energy_eV_per_atom": 2.99, "band_gap_eV": 1.6, "gap_is_direct": false, "least_direct_gap_eV": 1.65, "density_g_per_cm3": 6.75, "volume_Å3_per_atom": 15.8, "magnetic_order": "antiferromagnetic", "kind_of_order_is_decided_in_this_method": true, "net_moment_μB_per_formula_unit": 0.0, "formation_energy_with_spin_orbit_eV_per_atom": -1.585, "band_gap_with_spin_orbit_eV": 1.59, "dimensions_of_bonding": 3, "is_polar": false, "nearest_neighbours_Å": {"Cu–F": 1.86, "Hg–F": 2.25}, "neighbours": {"Cu1": "6 F (2 at 1.89, 2 at 1.93 and 2 at 2.38 Å) [CuF₆ octahedron, uneven bonds, angles 72 to 108°]", "Cu2": "4 F (2 at 1.86 and 2 at 1.90 Å) [CuF₄ square, angles 86 to 94°]", "Hg": "3 F (1 at 2.25, 1 at 2.41 and 1 at 2.45 Å) and 1 Hg at 2.54 Å [HgF₃, with angles of 70, 78 and 82°]", "F1": "2 Cu at 1.86 and 2.38 Å and 1 Hg at 2.41 Å", "F2": "2 Cu at 1.90 and 1.93 Å (108° apart)", "F3": "1 Cu at 1.89 Å and 2 Hg at 2.25 and 2.45 Å"}, "shortest_distances_of_other_pairs_Å": {"Cu–Cu": 3.1, "Cu–Hg": 3.26}, "lowest_mixture_of_other_formulas": [{"formula": "CuF2", "space_group": "P2_1/c", "share_of_atoms": 0.6, "formation_energy_eV_per_atom": -1.833, "structure_is_from": "the Materials Project"}, {"formula": "HgF", "space_group": "I4/mmm", "share_of_atoms": 0.4, "formation_energy_eV_per_atom": -1.358, "structure_is_from": "the Materials Project"}], "energy_above_that_mixture_meV_per_atom": 51}, "notes_on_the_results": {"notes": ["DFT reaches this structure both by itself and after a learned potential has taken the relaxation's first steps. No distortion of lower symmetry was looked for, except any that an order of spins or orbitals brings, so the crystal may be unstable against one.", "Through its 6 F, Cu1 shares edges with 2 Cu, and corners with 6 Hg. Through its 4 F, Cu2 shares edges with 2 Cu, and corners with 2 Hg. Through its 3 F, Hg shares an edge with 1 Hg, and corners with 4 Cu.", "Without a U, the gap in r²SCAN of a compound with moments on an open d shell can be several times too narrow."]}, "run_times": {"relaxation_and_ground_state": ["The learned potential PET-MAD, first guess at the structure, which DFT may not use (10 atoms): 11 s on 4 vCPUs (Intel Xeon).", "r²SCAN single point, 10 runs (10 atoms): from 10 s (60 k-points, light settings) to 20 s (60 k-points, spin-polarised) on 4 vCPUs (Intel Xeon), summing to 2.7 min.", "r²SCAN single point, 10 runs (20 atoms, spin-polarised, light settings): from 4 s to 15 s (both of those: 36 k-points) on 16 vCPUs, summing to 80 s.", "r²SCAN relaxation, 6 runs (spin-polarised): from 8 s (10 atoms, 240 k-points, 2 steps) to 46 s (10 atoms, 60 k-points, 12 steps) on 16 vCPUs, summing to 2.2 min.", "r²SCAN single point with band energies, 4 runs (20 atoms, spin-polarised): from 5 s (24 k-points, bands at 16 k-points) to 22 s (126 k-points, bands at 130 k-points) on 16 vCPUs (AMD EPYC), summing to 52 s.", "r²SCAN+SOC single point with band energies (20 atoms, 24 k-points, bands at 16 k-points): 18 s on 16 vCPUs (AMD EPYC).", "Together these used 87 vCPU-minutes."]}}